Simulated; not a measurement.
{"formula": "BaPr2FeS5", "space_group": "I4/mcm", "property": "effective masses", "method": {"name": "r²SCAN without spin–orbit coupling or phonons, as the bare bands' conductivity masses, averaged over each edge's carriers at 300 K", "program": "Our DFT code and BoltzTraP2 26.3.1", "known_error": "We have no test on magnets or on bands as narrow as its electrons' and holes', whose masses depend strongly on the functional, and whose real carriers often hop as small polarons."}, "notes": ["A carrier's mass is the harmonic mean over directions.", "The distance to the next band is the least at one k-point, among the states within 0.1 eV of the edge.", "The masses are averaged over magnetic domains.", "Real 4f levels, which are left out, can lie within the gap, and then take the place of a band edge.", "The moments are held in their order, which a real crystal may have lost at 300 K. Another order, even of nearly the same energy, can halve or double a heavy mass.", "The remaining notes are on the crystal's structure and ground state.", "Pr is calculated as trivalent, with its 4f electrons held in the core, so their moment and levels are left out. Its PAW file is pslibrary's, regenerated with an added f projector that was set by agreement with VASP.", "r²SCAN can choose the wrong magnetic order, or give one to a crystal that really has none."], "caution": "Some of these results are doubtful; see the notes after them.", "values": {"electron_mass_mₑ": 4.8, "electron_masses_by_direction_mₑ": {"in the ab plane": 11, "along c": 2.2}, "electron_density_of_states_mass_mₑ": 6.1, "effective_density_of_conduction_states_at_300_K_per_cm3": 3.8e+20, "distance_to_the_next_conduction_band_of_its_spin_eV": 0.01, "hole_mass_mₑ": 3.7, "hole_masses_by_direction_mₑ": {"in the ab plane": 4.0, "along c": 3.3}, "hole_density_of_states_mass_mₑ": 4.9, "effective_density_of_valence_states_at_300_K_per_cm3": 2.8e+20, "distance_to_the_next_valence_band_of_its_spin_eV": 0.04}, "structure": {"cell": {"a": 7.943, "c": 13.522}, "sites": [["Ba", "4a", 0, 0, 0.25], ["Pr", "8h", 0.1618, 0.6618, 0], ["Fe", "4b", 0, 0.5, 0.25], ["S", "4c", 0, 0, 0], ["S", "16l", 0.1484, 0.6484, 0.3633]], "relaxed_in": "r²SCAN", "starting_structure": "a calculated one from the Materials Project"}, "ground_state": {"method": "r²SCAN", "program": "our DFT code", "energy_above_hull_meV_per_atom": 11, "magnetic_order_without_4f_moments": "antiferromagnetic"}, "notes_on_the_results": {"notes": ["HSE06 puts a band edge in another valley, so the masses may differ from these.", "The gap of these bands, 0.23 eV, is well under HSE06's, 1.54, but HSE06 can overstate the gaps of such compounds, so either may be the nearer.", "The real crystal may be a metal, without these band edges.", "The magnetic cell is twice as large as the crystal's primitive cell. That folds the bands, so the next band can be the same one, brought from another wavevector.", "The remaining notes are on the crystal's structure and ground state.", "Calculated moments can open a gap as narrow as this crystal's in one that is really a metal, as r²SCAN's do in TaSe₂, though a real gap may also be wider."]}, "run_times": {"this_property": ["Our DFT code, r²SCAN single point with band energies, 6 runs (36 atoms, 128 k-points, spin-polarised): from 54 s (bands at 18 k-points) to 4.5 min (bands at 320 k-points) on 16 vCPUs (AMD EPYC), summing to 16 min.", "BoltzTraP2, band interpolation and Boltzmann transport (36 atoms, 10 bands, 355 irreducible k-points): 5 s on 4 vCPUs (Intel Xeon).", "Together these used 4.3 vCPU-hours."]}}